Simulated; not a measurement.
{"formula": "Ag2AlSn", "space_group": "P4/mmm", "property": "orbital make-up of the electronic states", "method": {"name": "r²SCAN, with Löwdin's projections of the states", "program": "our DFT code", "known_error": "In our tests on 61 crystals, our DFT code and VASP agreed within 0.05 eV on a centre and 1 point on a share nine times in ten, but another choice of orbitals often changes a share by 10 to 60% of itself, and typically moves a centre by 0.1 eV, or by 0.3 for an early metal's d and 0.7 for a metal's p."}, "notes": ["Our DFT code projects the states on free atoms' orbitals, made orthogonal by Löwdin's method, and our own script averages over energy, so counts and shares are approximate.", "A shell's centre is the mean energy of the middle 80% of its filled states, over all its element's atoms, and its marks are the means around their 10% and 90% points. Its count includes its share of the bonds, so a formally empty shell has one too.", "Energies are from the Fermi level, and states are counted down to −12 eV, or −17 for Al 3p, Sn 5s and Sn 5p. A shell may have gaps between its marks, so its centre is a mean and needn't be a level. Weight in a distant band can pull a mark far out, and the centre too.", "Densities of states are of both spins, and are converged to about 5%, except beside narrow peaks and in dips. Those at the Fermi level are averaged over about 0.1 eV, so beside a steep edge they take in its tail.", "The rest of the states lies in shells that aren't named, such as most elements' outer s, or in no orbital, as between the atoms. Most metals' empty p shells aren't projected on, so their neighbours' counts and shares take in part of that weight.", "These states are calculated without spin–orbit coupling, which would split Sn 5p.", "The remaining notes are on the crystal's structure and ground state.", "r²SCAN puts grey tin, the reference for Sn, about 0.1 eV per atom too far below white tin, the metal (against the real difference in Mehl et al., arXiv:2010.07168). So a metal's formation energy can be about 0.1 eV too high for each Sn atom, as our fit to measured intermetallics also finds, with a wide scatter. That changes its energy above the hull only where elemental Sn is a competing phase."], "structure": {"cell": {"a": 3.002, "c": 8.542}, "sites": [["Ag", "2g", 0, 0, 0.208], ["Al", "1c", 0.5, 0.5, 0], ["Sn", "1d", 0.5, 0.5, 0.5]], "relaxed_in": "r²SCAN", "starting_structure": "a calculated one from the Alexandria database"}, "values": {"filled_shells": {"Ag 4d": {"electrons_per_atom": 9.8, "centre_eV": -5.52, "lower_mark_eV": -6.5, "upper_mark_eV": -4.4}, "Al 3p": {"electrons_per_atom": 2.5, "centre_eV": -3.97, "lower_mark_eV": -7.7, "upper_mark_eV": -0.7}, "Sn 5s": {"electrons_per_atom": 1.6, "centre_eV": -7.07, "lower_mark_eV": -10.5, "upper_mark_eV": -1.7}, "Sn 5p": {"electrons_per_atom": 2.7, "centre_eV": -3.66, "lower_mark_eV": -8.2, "upper_mark_eV": -0.8}}, "states_at_the_fermi_level_per_eV_per_atom": 0.31, "mean_states_per_eV_per_atom_in_ranges_from_the_fermi_level": {"−1.5 to 0 eV": 0.31, "−0.3 to 0 eV": 0.25, "0 to 0.3 eV": 0.32, "0 to 1.5 eV": 0.33}, "shares_at_the_fermi_level_percent": {"Sn 5p": 30, "Al 3p": 28, "Ag 4d": 9, "Sn 5s": 7, "the rest": 25}, "states_at_the_fermi_level_per_eV_per_atom_of_its_element": {"Ag 4d": 0.057, "Al 3p": 0.35, "Sn 5s": 0.088, "Sn 5p": 0.37}}, "ground_state": {"method": "r²SCAN", "program": "our DFT code", "energy_above_hull_meV_per_atom": 128, "magnetic_order": "none"}, "notes_on_the_results": {"notes": ["Within 1.5 eV of the Fermi level the density of states, per eV and atom and averaged over about 0.1 eV, is highest (0.39) at the upper end of that range. Within 1.5 eV of the Fermi level it is lowest (0.23) at −0.20 eV."]}, "run_times": {"this_property": ["Our DFT code, r²SCAN single point with density of states (4 atoms, 576 k-points, 3,872-point k-mesh for the density of states): 21 s on 4 vCPUs (Intel Xeon)."]}}